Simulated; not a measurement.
{"material": "amorphous SiO₂/largely crystalline HfO₂ with an oxide layer of 75% Ge and 25% Al", "family": "dipole layers between amorphous silica and largely crystalline hafnia", "design": {"dopant": "Ge", "codopant": "Al", "share": 25}, "added_cations_1e14_per_cm2": {"Al": 1.81, "Ge": 5.44}, "method": "Learned potentials made this structure. NEP89 quenched the two films, and PET-MAD relaxed them, and then, with every mass set to 25 u, melted the middle of the stack at 5000 K, held it at 3200 K for 4.5 ps, cooled it to 1400 K in 9 ps and then to 100 K, and relaxed it. r²SCAN at 500 eV (PAW, Γ point, dipole correction) then relaxed it for up to 12 steps, towards 0.12 eV/Å. Atoms tagged 0 stayed where the potentials put them, and those tagged 2 moved as one body. The undoped stacks' and crystalline oxides' values were calculated beforehand in the DFT code, with the same PAW files. A threshold shift is the vacuum step of a blank, which is the same stack with a layer of HfO₂, less this stack's.", "check_against_measurements": "This method missed its check: for six elements, differences between mean shifts were 0.32 V off, where 0.25 was allowed and predicting no change gives 0.44. That supports a large change's direction, and not its size. The other quantities are unchecked. Measured with Al alone, in other stacks: +40 mV for each 10¹⁴/cm² (Suarez-Segovia et al., IEEE Electron Device Letters), and +0.12 V for 0.56 nm of its oxide (Zheng et al., IEEE Transactions on Electron Devices, 2022). No measured shift was compared for Ge.", "limits": "There is no silicon channel, gate metal or fixed charge, and the layer was put at the interface by hand. The potentials have no explicit long-range electrostatics. PET-MAD's energies favour large dipoles more than r²SCAN's do, so it probably exaggerates differences between layers. The slab's free faces can set its gap. The melt's height is fixed by an assumed volume for each oxide, which the added thickness mostly repeats.", "note": "This is one small glass. Its step scatters from glass to glass by 0.6 to 1.2 V, depending on the layer, so only the mean of many is a prediction. A state's shares are as the DFT code divides it among the atoms, and another division would give other shares.", "zero_of_the_shifts": "The blank only adds HfO₂ to HfO₂, which should shift nothing, yet its vacuum step lies 0.26 ± 0.05 V from that of the stack with no layer, for an unknown cause. So the zero of these shifts is unsure by about that much, and those from the blank were mostly more negative than the measured ones.", "threshold_shift_of_all_cells_V": {"mean": 0.017, "standard_error": 0.077, "cells": 126, "mean_from_the_stack_with_no_layer": 0.277}, "r2SCAN": {"vacuum_step_hafnia_less_silica_eV": -2.165, "slab_gap_eV": 3.774, "highest_filled_state_shares": {"Si": 0.0, "O": 0.95, "Hf": 0.04, "Ge": 0.0, "Al": 0.0}, "lowest_empty_state_shares": {"Si": 0.01, "O": 0.53, "Hf": 0.16, "Ge": 0.29, "Al": 0.01}, "threshold_shift_V": 0.023, "largest_force_left_eV_per_angstrom": 0.111, "dopants": {"Al": {"effective_coordination_number": 3.92, "oxygen_bond_angstrom": 1.751, "share_of_its_oxygens_on_Si": 0.25, "share_of_its_oxygens_on_Hf": 0.62}, "Ge": {"effective_coordination_number": 4.06, "oxygen_bond_angstrom": 1.774, "share_of_its_oxygens_on_Si": 0.25, "share_of_its_oxygens_on_Hf": 0.45}}, "Si_O_Si_bridges": 43, "oxygens_on_one_Si": 10, "O_O_bonds": 0}, "structure_from_the_learned_potentials": {"cell_angstrom": [10.5, 10.5, 29.0], "elements": "Si Si O O O Si O Si Si O O Si O O Si O O O O O O Si O O Si Si Si Si O O O Si O O O O Si O Si O O O O O Si O O O Si O O Si O Si O O Si O O O Si O Si O O O O O Si O Si O Hf O Hf O O O O O O O O O Hf Hf Hf Hf O O O O O O O Hf Hf Hf O O O O O Hf Hf O O O O Hf O Hf O O O Hf O Hf Hf O Hf O O Hf O O O O Hf Hf Hf O Hf O O O O O Hf O Hf O O O Ge Al O O O O Ge O O O O O Al O Ge O O O O Ge Ge Ge O", "tags": "11010011101110000100101101000010011000100000001101111100010111110011101111111111112121212122211211222122222122221212212212121221212111212111122211111111111111111111111", "positions_angstrom": [[6.948, 5.166, 12.894], [5.758, 7.548, 9.514], [6.332, 1.3, 5.184], [3.326, 4.669, 11.76], [5.314, 8.679, 8.392], [4.929, 1.329, 6.038], [4.449, 2.184, 11.746], [7.306, 3.844, 10.364], [1.236, 0.066, 12.264], [9.841, 3.925, 6.912], [5.663, 3.898, 10.307], [7.954, 1.254, 12.069], [0.94, 3.742, 11.377], [1.359, 10.039, 5.431], [8.41, 9.022, 7.378], [3.289, 8.158, 5.611], [5.456, 6.79, 6.408], [7.617, 5.102, 11.4], [3.045, 9.826, 7.624], [9.927, 9.384, 6.949], [4.496, 6.634, 10.001], [8.284, 3.799, 7.373], [2.599, 2.002, 10.02], [0.973, 0.247, 13.846], [10.483, 0.13, 6.076], [0.054, 7.748, 12.002], [7.74, 1.018, 5.959], [6.879, 6.454, 7.102], [4.402, 2.863, 6.118], [0.426, 1.409, 6.946], [0.484, 1.161, 11.242], [3.821, 6.833, 6.39], [3.861, 0.31, 5.348], [4.19, 1.681, 18.336], [4.198, 5.576, 14.95], [8.003, 7.577, 6.773], [0.567, 2.962, 7.338], [3.082, 6.84, 7.869], [1.076, 2.439, 10.395], [7.867, 2.301, 6.945], [8.279, 9.181, 8.97], [9.19, 0.723, 5.205], [6.716, 6.516, 8.721], [3.444, 5.372, 5.764], [4.472, 10.071, 8.397], [1.948, 3.514, 6.763], [9.068, 1.76, 13.226], [4.382, 0.076, 9.933], [2.856, 9.693, 5.994], [5.608, 4.246, 12.878], [7.828, 2.391, 10.911], [3.448, 5.819, 9.03], [6.615, 8.222, 10.712], [8.109, 3.071, 17.039], [8.104, 3.951, 8.965], [0.556, 2.949, 8.956], [3.469, 4.04, 6.714], [0.93, 9.073, 11.7], [7.447, 10.14, 6.74], [6.715, 6.111, 16.264], [4.692, 3.766, 11.637], [2.828, 0.239, 12.022], [1.8, 5.113, 11.286], [0.98, 6.371, 11.932], [3.98, 4.497, 8.219], [5.157, 0.792, 7.572], [2.049, 5.523, 9.748], [8.137, 10.267, 11.449], [3.602, 1.099, 10.918], [7.414, 4.981, 6.677], [8.114, 8.883, 10.554], [9.278, 7.834, 10.97], [7.392, 4.953, 20.011], [0.02, 6.306, 17.925], [7.79, 1.3, 19.665], [7.727, 6.657, 18.891], [9.433, 2.417, 20.23], [5.703, 0.534, 16.218], [6.486, 6.593, 13.563], [1.506, 8.574, 17.754], [6.683, 1.561, 13.111], [9.384, 5.024, 20.219], [2.423, 9.454, 23.807], [6.131, 2.957, 20.154], [2.421, 2.769, 22.282], [4.15, 3.824, 19.449], [5.921, 8.018, 22.287], [8.422, 5.937, 17.17], [4.172, 6.615, 21.801], [5.816, 7.99, 20.221], [9.423, 9.45, 23.812], [7.671, 9.137, 21.994], [2.421, 1.393, 23.754], [9.703, 7.937, 20.119], [4.213, 4.272, 17.581], [4.174, 0.104, 23.379], [0.71, 9.305, 19.451], [1.023, 0.327, 15.833], [2.422, 6.644, 23.757], [0.672, 9.137, 21.991], [0.674, 6.616, 21.8], [8.993, 10.222, 19.686], [0.671, 3.887, 21.989], [5.922, 2.77, 22.282], [7.673, 0.103, 23.38], [2.419, 4.202, 23.808], [7.67, 6.617, 21.801], [2.601, 2.678, 20.221], [4.17, 1.366, 21.798], [7.672, 5.353, 23.38], [0.674, 1.365, 21.796], [9.422, 2.769, 22.281], [7.474, 4.175, 18.084], [5.923, 4.198, 23.811], [4.117, 9.262, 18.432], [4.171, 5.353, 23.382], [7.673, 1.365, 21.797], [7.616, 8.653, 19.474], [0.672, 5.353, 23.379], [9.422, 6.64, 23.754], [0.803, 1.928, 19.556], [4.172, 3.888, 21.993], [9.323, 6.939, 15.716], [9.422, 8.019, 22.286], [2.213, 7.865, 20.172], [4.175, 9.14, 21.99], [9.422, 1.389, 23.75], [5.388, 5.42, 19.804], [2.423, 8.02, 22.284], [4.172, 0.255, 19.767], [0.673, 0.104, 23.378], [2.436, 8.055, 15.477], [4.045, 7.021, 19.544], [0.792, 3.689, 18.552], [5.921, 9.447, 23.816], [2.174, 0.065, 20.088], [9.422, 4.2, 23.809], [2.724, 5.324, 19.749], [0.785, 7.348, 16.312], [6.24, 0.007, 19.776], [0.631, 5.747, 19.77], [5.923, 1.388, 23.749], [7.672, 3.888, 21.992], [5.919, 6.639, 23.757], [5.576, 6.635, 15.104], [0.591, 3.738, 16.796], [7.248, 2.677, 15.735], [10.299, 9.2, 15.876], [9.342, 4.08, 16.55], [0.593, 0.526, 18.171], [7.743, 2.627, 14.077], [3.021, 0.018, 16.302], [3.704, 2.698, 15.571], [5.126, 8.325, 15.691], [1.734, 4.933, 16.09], [7.302, 8.984, 17.557], [9.086, 8.464, 14.804], [9.94, 7.877, 13.456], [4.196, 1.342, 16.574], [3.718, 6.933, 17.588], [7.982, 4.361, 13.856], [8.35, 1.715, 17.804], [7.582, 9.308, 14.793], [3.364, 8.56, 16.918], [6.486, 9.479, 16.106], [3.454, 4.444, 16.052], [0.723, 2.205, 16.024]]}, "structure_after_r2SCAN": {"cell_angstrom": [10.5, 10.5, 29.0], "elements": "Si Si O O O Si O Si Si O O Si O O Si O O O O O O Si O O Si Si Si Si O O O Si O O O O Si O Si O O O O O Si O O O Si O O Si O Si O O Si O O O Si O Si O O O O O Si O Si O Hf O Hf O O O O O O O O O Hf Hf Hf Hf O O O O O O O Hf Hf Hf O O O O O Hf Hf O O O O Hf O Hf O O O Hf O Hf Hf O Hf O O Hf O O O O Hf Hf Hf O Hf O O O O O Hf O Hf O O O Ge Al O O O O Ge O O O O O Al O Ge O O O O Ge Ge Ge O", "tags": "11010011101110000100101101000010011000100000001101111100010111110011101111111111112121212122211211222122222122221212212212121221212111212111122211111111111111111111111", "positions_angstrom": [[7.037, 4.902, 12.965], [5.745, 7.538, 9.508], [6.332, 1.3, 5.184], [3.375, 4.596, 11.717], [5.314, 8.679, 8.392], [4.929, 1.329, 6.038], [4.437, 2.101, 11.747], [7.356, 3.719, 10.369], [1.238, -0.075, 12.24], [9.841, 3.925, 6.912], [5.718, 3.809, 10.305], [8.02, 1.11, 12.015], [0.993, 3.64, 11.379], [1.359, 10.039, 5.431], [8.41, 9.022, 7.378], [3.289, 8.158, 5.611], [5.456, 6.79, 6.408], [7.737, 4.875, 11.493], [3.045, 9.826, 7.624], [9.927, 9.384, 6.949], [4.488, 6.621, 9.998], [8.284, 3.799, 7.373], [2.596, 1.906, 9.993], [1.052, -0.041, 13.855], [10.483, 0.13, 6.076], [0.04, 7.596, 11.953], [7.74, 1.018, 5.959], [6.879, 6.454, 7.102], [4.402, 2.863, 6.118], [0.426, 1.409, 6.946], [0.506, 1.064, 11.238], [3.821, 6.833, 6.39], [3.861, 0.31, 5.348], [4.44, 1.065, 18.432], [4.478, 5.028, 15.108], [8.003, 7.577, 6.773], [0.567, 2.962, 7.338], [3.082, 6.84, 7.869], [1.08, 2.355, 10.374], [7.867, 2.301, 6.945], [8.279, 9.181, 8.97], [9.19, 0.723, 5.205], [6.716, 6.516, 8.721], [3.444, 5.372, 5.764], [4.472, 10.071, 8.397], [1.948, 3.514, 6.763], [9.151, 1.587, 13.16], [4.41, 0.031, 9.94], [2.856, 9.693, 5.994], [5.646, 4.088, 12.863], [7.859, 2.232, 10.845], [3.446, 5.812, 9.023], [6.624, 8.168, 10.713], [8.398, 2.44, 17.112], [8.104, 3.951, 8.965], [0.556, 2.949, 8.956], [3.469, 4.04, 6.714], [0.886, 8.95, 11.674], [7.447, 10.14, 6.74], [6.971, 5.597, 16.391], [4.725, 3.674, 11.615], [2.824, 0.125, 11.989], [1.838, 5.016, 11.258], [1.017, 6.262, 11.902], [3.98, 4.497, 8.219], [5.157, 0.792, 7.572], [2.056, 5.457, 9.726], [8.227, 10.126, 11.438], [3.596, 1.023, 10.914], [7.414, 4.981, 6.677], [8.138, 8.773, 10.527], [9.286, 7.684, 10.892], [7.741, 4.271, 20.103], [0.27, 5.64, 17.975], [8.098, 0.597, 19.75], [8.067, 5.978, 18.983], [9.742, 1.706, 20.324], [5.99, 0.02, 16.387], [6.643, 6.306, 13.713], [1.814, 7.874, 17.894], [6.755, 1.356, 13.083], [9.732, 4.331, 20.345], [2.758, 8.715, 23.913], [6.481, 2.217, 20.248], [2.756, 2.031, 22.387], [4.468, 3.119, 19.556], [6.255, 7.28, 22.393], [8.703, 5.315, 17.21], [4.506, 5.876, 21.907], [6.121, 7.281, 20.318], [9.758, 8.711, 23.918], [8.006, 8.398, 22.1], [2.755, 0.655, 23.86], [10.094, 7.189, 20.218], [4.541, 3.651, 17.707], [4.508, -0.634, 23.484], [1.032, 8.642, 19.569], [1.307, -0.217, 15.817], [2.756, 5.905, 23.862], [1.006, 8.398, 22.097], [1.009, 5.877, 21.906], [9.291, 9.494, 19.788], [1.006, 3.148, 22.094], [6.256, 2.032, 22.387], [8.007, -0.636, 23.486], [2.754, 3.463, 23.914], [8.005, 5.878, 21.906], [2.937, 1.96, 20.332], [4.505, 0.627, 21.903], [8.007, 4.615, 23.486], [1.009, 0.626, 21.902], [9.757, 2.031, 22.387], [7.788, 3.543, 18.167], [6.258, 3.46, 23.916], [4.423, 8.705, 18.455], [4.506, 4.615, 23.488], [8.008, 0.627, 21.903], [7.907, 7.955, 19.584], [1.007, 4.614, 23.485], [9.757, 5.902, 23.86], [1.119, 1.279, 19.646], [4.507, 3.149, 22.099], [9.611, 6.376, 15.76], [9.757, 7.281, 22.391], [2.563, 7.159, 20.281], [4.51, 8.401, 22.096], [9.756, 0.651, 23.856], [5.727, 4.693, 19.933], [2.758, 7.281, 22.39], [4.476, -0.392, 19.85], [1.007, -0.634, 23.483], [2.723, 7.445, 15.588], [4.365, 6.276, 19.656], [1.091, 3.063, 18.683], [6.256, 8.709, 23.921], [2.509, -0.642, 20.206], [9.757, 3.461, 23.914], [3.049, 4.621, 19.853], [1.066, 6.737, 16.407], [6.545, -0.682, 19.895], [0.92, 5.128, 19.845], [6.258, 0.649, 23.854], [8.007, 3.149, 22.097], [6.254, 5.9, 23.862], [5.803, 6.146, 15.269], [0.884, 3.166, 16.933], [7.507, 2.148, 15.804], [10.638, 8.62, 15.942], [9.635, 3.446, 16.614], [0.89, -0.137, 18.314], [7.835, 2.315, 14.118], [3.268, -0.531, 16.327], [3.995, 2.146, 15.661], [5.353, 7.815, 15.878], [2.035, 4.354, 16.244], [7.557, 8.357, 17.7], [9.324, 7.952, 14.937], [9.906, 7.621, 13.396], [4.437, 0.77, 16.661], [4.051, 6.297, 17.704], [7.973, 4.055, 13.99], [8.605, 1.068, 17.867], [7.848, 8.837, 15.01], [3.662, 7.909, 17.028], [6.732, 8.953, 16.291], [3.758, 3.872, 16.195], [1.062, 1.62, 16.221]]}, "run_times": ["melt and quench of 2 cells with the learned potential PET-MAD, 64 runs (167 atoms): 1,915 to 5,042 s each on 4 vCPUs (AMD EPYC, Intel Xeon).", "r²SCAN relaxation, 128 runs (167 atoms): 102 to 1,306 s each on 16 vCPUs (AMD EPYC, Intel Xeon).", "HSE06 single point, 4 runs (167 atoms): 376 to 426 s each on 16 vCPUs (AMD EPYC)."]}